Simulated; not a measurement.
{"material": "amorphous SiO₂/largely crystalline HfO₂ with an oxide layer of 75% La and 25% Tl", "family": "dipole layers between amorphous silica and largely crystalline hafnia", "design": {"dopant": "Tl", "codopant": "La", "share": 75}, "added_cations_1e14_per_cm2": {"La": 5.44, "Tl": 1.81}, "method": "Learned potentials made this structure. NEP89 quenched the two films, and PET-MAD relaxed them, and then, with every mass set to 25 u, melted the middle of the stack at 5000 K, held it at 3200 K for 4.5 ps, cooled it to 1400 K in 9 ps and then to 100 K, and relaxed it. r²SCAN at 500 eV (PAW, Γ point, dipole correction) then relaxed it for up to 12 steps, towards 0.12 eV/Å. Atoms tagged 0 stayed where the potentials put them, and those tagged 2 moved as one body. The undoped stacks' and crystalline oxides' values were calculated beforehand in the DFT code, with the same PAW files. A threshold shift is the vacuum step of a blank, which is the same stack with a layer of HfO₂, less this stack's.", "check_against_measurements": "This method missed its check: for six elements, differences between mean shifts were 0.32 V off, where 0.25 was allowed and predicting no change gives 0.44. That supports a large change's direction, and not its size. The other quantities are unchecked. No measured shift was compared for Tl.", "limits": "There is no silicon channel, gate metal or fixed charge, and the layer was put at the interface by hand. The potentials have no explicit long-range electrostatics. PET-MAD's energies favour large dipoles more than r²SCAN's do, so it probably exaggerates differences between layers. The slab's free faces can set its gap. The melt's height is fixed by an assumed volume for each oxide, which the added thickness mostly repeats.", "note": "This is one small glass. Its step scatters from glass to glass by 0.6 to 1.2 V, depending on the layer, so only the mean of many is a prediction. A state's shares are as the DFT code divides it among the atoms, and another division would give other shares.", "zero_of_the_shifts": "The blank only adds HfO₂ to HfO₂, which should shift nothing, yet its vacuum step lies 0.26 ± 0.05 V from that of the stack with no layer, for an unknown cause. So the zero of these shifts is unsure by about that much, and those from the blank were mostly more negative than the measured ones.", "threshold_shift_of_all_cells_V": {"mean": -0.825, "standard_error": 0.069, "cells": 127, "mean_from_the_stack_with_no_layer": -0.556}, "r2SCAN": {"vacuum_step_hafnia_less_silica_eV": -0.354, "slab_gap_eV": 3.728, "highest_filled_state_shares": {"Si": 0.0, "O": 0.63, "Hf": 0.02, "Tl": 0.3, "La": 0.05}, "lowest_empty_state_shares": {"Si": 0.0, "O": 0.46, "Hf": 0.52, "Tl": 0.01, "La": 0.01}, "threshold_shift_V": -1.186, "largest_force_left_eV_per_angstrom": 0.093, "dopants": {"La": {"effective_coordination_number": 5.69, "oxygen_bond_angstrom": 2.467, "share_of_its_oxygens_on_Si": 0.29, "share_of_its_oxygens_on_Hf": 0.75}, "Tl": {"effective_coordination_number": 4.04, "oxygen_bond_angstrom": 2.673, "share_of_its_oxygens_on_Si": 0.73, "share_of_its_oxygens_on_Hf": 0.36}}, "Si_O_Si_bridges": 43, "oxygens_on_one_Si": 10, "O_O_bonds": 0}, "structure_from_the_learned_potentials": {"cell_angstrom": [10.5, 10.5, 30.0], "elements": "Si O Si O O O O Si Si Si O Si Si O O O O O Si O O O Si Si O O Si O O Si Si O Si O O O O O Si O O Si O O O O O Si Si O O O O Si Si O O O O O O Si Si O O O O Si O Si O O O Hf Hf O Hf Hf O Hf Hf O O O O O O O O O Hf Hf Hf O O O O O O O Hf Hf Hf Hf O O O O Hf O O O Hf O O Hf O O O O O Hf O O O O O Hf O O O O Hf O Hf Hf Hf Hf O O O O O Hf O O O O O Tl Tl O La La O La La La O O La O", "tags": "111110010000110110011101010101100001001110000101001011000001110010111011222111211211211111222111121211121212111112122212112122121112111112111221111111111111111111", "positions_angstrom": [[7.483, 6.966, 10.016], [4.692, 0.965, 14.96], [2.178, 4.996, 11.86], [3.622, 1.195, 12.459], [7.001, 0.338, 9.581], [4.228, 0.771, 6.165], [3.615, 0.023, 8.52], [0.172, 5.189, 9.792], [8.544, 1.323, 6.281], [1.654, 8.799, 6.785], [7.317, 7.693, 6.262], [6.32, 3.353, 6.317], [7.836, 4.291, 11.047], [7.085, 3.146, 10.197], [10.498, 6.438, 8.706], [6.991, 5.716, 11.016], [9.281, 4.565, 10.336], [3.289, 8.769, 6.616], [4.272, 9.977, 7.135], [6.461, 8.238, 10.31], [9.85, 9.485, 12.684], [1.253, 4.983, 14.97], [1.027, 1.058, 5.996], [5.725, 3.075, 9.315], [3.034, 5.487, 8.182], [4.638, 2.118, 10.057], [7.544, 6.204, 6.905], [8.858, 7.41, 10.749], [8.376, 9.32, 8.145], [3.789, 0.226, 13.822], [8.453, 2.662, 13.584], [3.107, 3.1, 7.291], [0.102, 6.146, 7.127], [7.594, 2.522, 5.732], [7.888, 10.376, 5.865], [9.044, 1.509, 12.583], [9.104, 5.886, 6.598], [1.35, 9.315, 8.327], [3.817, 0.98, 10.874], [9.505, 0.153, 10.329], [1.05, 5.87, 10.993], [2.081, 4.222, 7.826], [1.308, 1.248, 7.602], [0.946, 4.78, 6.819], [2.177, 1.953, 5.218], [1.281, 3.882, 12.635], [8.712, 1.345, 7.926], [6.363, 9.833, 10.663], [7.343, 9.203, 6.865], [6.665, 4.953, 6.325], [7.468, 2.165, 14.722], [1.139, 9.95, 5.738], [4.793, 10.137, 10.823], [3.882, 5.439, 9.62], [8.544, 0.18, 9.049], [5.803, 9.532, 7.257], [6.145, 2.661, 7.796], [0.892, 7.412, 6.477], [7.179, 6.339, 8.484], [7.869, 3.798, 12.573], [1.072, 3.976, 9.131], [8.971, 0.073, 11.897], [2.012, 0.276, 8.713], [4.918, 3.121, 5.48], [3.184, 4.423, 10.74], [10.025, 1.533, 5.636], [2.241, 0.774, 10.262], [0.272, 4.462, 13.808], [5.188, 4.585, 9.212], [3.613, 2.255, 5.991], [4.057, 6.847, 10.336], [3.787, 4.485, 16.747], [2.071, 9.665, 22.933], [9.077, 7.993, 24.063], [0.338, 5.557, 22.455], [0.37, 6.148, 20.54], [9.053, 2.659, 21.835], [3.336, 5.457, 15.038], [9.086, 4.567, 22.96], [9.172, 7.46, 12.867], [5.489, 7.832, 20.146], [7.328, 6.748, 24.191], [7.627, 8.797, 19.954], [7.288, 3.708, 21.289], [5.575, 1.601, 23.637], [5.651, 1.662, 19.853], [5.482, 9.66, 19.151], [3.82, 8.853, 20.757], [2.289, 10.339, 14.357], [2.007, 1.505, 20.031], [3.818, 0.266, 23.47], [7.319, 0.265, 23.482], [5.574, 8.002, 24.056], [9.072, 5.992, 18.754], [3.891, 3.624, 21.474], [5.17, 5.862, 14.432], [3.787, 6.286, 20.553], [3.83, 9.188, 24.773], [9.316, 0.597, 18.901], [9.078, 1.597, 23.653], [7.184, 0.301, 19.354], [0.431, 9.685, 14.932], [0.494, 0.142, 19.791], [3.838, 5.56, 22.453], [1.001, 9.016, 16.649], [2.077, 1.601, 23.635], [5.462, 4.338, 19.064], [2.066, 7.094, 22.256], [7.485, 4.519, 19.164], [2.24, 4.154, 19.426], [7.51, 1.115, 21.556], [3.894, 1.136, 21.671], [2.178, 2.67, 21.763], [5.588, 4.574, 22.95], [4.882, 7.099, 18.408], [0.317, 0.263, 23.48], [5.568, 7.093, 22.251], [3.827, 6.746, 24.194], [7.41, 3.682, 17.395], [0.323, 9.183, 24.782], [2.071, 6.764, 18.495], [3.732, 5.296, 18.671], [7.317, 9.186, 24.782], [0.085, 4.156, 17.374], [2.087, 4.571, 22.952], [0.328, 6.742, 24.2], [7.4, 7.741, 13.517], [7.343, 5.558, 22.453], [0.365, 3.605, 21.409], [7.357, 10.124, 11.956], [2.949, 5.923, 12.923], [5.576, 9.666, 22.921], [3.818, 0.321, 19.724], [0.148, 8.705, 20.334], [0.294, 4.458, 19.264], [9.037, 7.415, 20.223], [5.584, 2.598, 21.78], [2.074, 7.997, 24.062], [3.845, 0.825, 17.802], [2.804, 7.107, 15.784], [0.043, 1.012, 21.592], [9.08, 7.09, 22.255], [9.071, 9.661, 22.936], [2.118, 7.775, 20.23], [4.622, 9.364, 13.441], [7.056, 0.862, 17.448], [7.214, 6.232, 20.496], [10.222, 7.832, 14.61], [2.174, 9.592, 19.122], [2.016, 8.282, 10.967], [6.873, 6.608, 16.072], [9.098, 3.283, 19.661], [3.71, 9.005, 16.905], [5.271, 2.44, 17.08], [5.798, 8.779, 16.098], [0.534, 6.695, 16.588], [6.85, 10.186, 14.868], [9.113, 2.219, 16.848], [9.788, 3.27, 14.352], [9.813, 5.608, 13.21], [5.178, 7.21, 12.638], [9.425, 0.294, 15.439]]}, "structure_after_r2SCAN": {"cell_angstrom": [10.5, 10.5, 30.0], "elements": "Si O Si O O O O Si Si Si O Si Si O O O O O Si O O O Si Si O O Si O O Si Si O Si O O O O O Si O O Si O O O O O Si Si O O O O Si Si O O O O O O Si Si O O O O Si O Si O O O Hf Hf O Hf Hf O Hf Hf O O O O O O O O O Hf Hf Hf O O O O O O O Hf Hf Hf Hf O O O O Hf O O O Hf O O Hf O O O O O Hf O O O O O Hf O O O O Hf O Hf Hf Hf Hf O O O O O Hf O O O O O Tl Tl O La La O La La La O O La O", "tags": "111110010000110110011101010101100001001110000101001011000001110010111011222111211211211111222111121211121212111112122212112122121112111112111221111111111111111111", "positions_angstrom": [[7.461, 6.959, 10.008], [4.593, 0.746, 14.948], [2.123, 4.921, 11.824], [3.601, 1.151, 12.458], [7.003, 0.328, 9.581], [4.228, 0.771, 6.165], [3.615, 0.023, 8.52], [0.154, 5.18, 9.777], [8.544, 1.323, 6.281], [1.654, 8.799, 6.785], [7.317, 7.693, 6.262], [6.32, 3.353, 6.317], [7.827, 4.271, 11.029], [7.087, 3.131, 10.166], [10.498, 6.438, 8.706], [6.991, 5.7, 11.008], [9.267, 4.542, 10.309], [3.289, 8.769, 6.616], [4.272, 9.977, 7.135], [6.428, 8.219, 10.271], [9.828, 9.422, 12.65], [1.153, 4.872, 14.904], [1.027, 1.058, 5.996], [5.717, 3.066, 9.315], [3.034, 5.487, 8.182], [4.627, 2.119, 10.062], [7.544, 6.204, 6.905], [8.843, 7.406, 10.703], [8.376, 9.32, 8.145], [3.686, 0.096, 13.764], [8.379, 2.579, 13.52], [3.107, 3.1, 7.291], [0.102, 6.146, 7.127], [7.594, 2.522, 5.732], [7.888, 10.376, 5.865], [9.019, 1.473, 12.502], [9.104, 5.886, 6.598], [1.35, 9.315, 8.327], [3.811, 0.969, 10.87], [9.514, 0.108, 10.313], [1.035, 5.848, 10.976], [2.081, 4.222, 7.826], [1.308, 1.248, 7.602], [0.946, 4.78, 6.819], [2.177, 1.953, 5.218], [1.2, 3.795, 12.552], [8.712, 1.345, 7.926], [6.349, 9.807, 10.644], [7.343, 9.203, 6.865], [6.665, 4.953, 6.325], [7.376, 2.044, 14.619], [1.139, 9.95, 5.738], [4.79, 10.139, 10.795], [3.868, 5.415, 9.626], [8.544, 0.18, 9.049], [5.803, 9.532, 7.257], [6.145, 2.661, 7.796], [0.892, 7.412, 6.477], [7.179, 6.339, 8.484], [7.798, 3.746, 12.544], [1.059, 3.967, 9.115], [8.957, 0.016, 11.87], [2.012, 0.276, 8.713], [4.918, 3.121, 5.48], [3.151, 4.375, 10.709], [10.025, 1.533, 5.636], [2.234, 0.78, 10.254], [0.185, 4.363, 13.73], [5.179, 4.574, 9.211], [3.613, 2.255, 5.991], [4.061, 6.803, 10.367], [3.572, 4.286, 16.674], [1.818, 9.481, 22.821], [8.824, 7.81, 23.951], [0.085, 5.373, 22.342], [0.103, 5.972, 20.445], [8.809, 2.466, 21.724], [3.224, 5.333, 14.995], [8.834, 4.384, 22.848], [9.134, 7.391, 12.81], [5.251, 7.649, 20.041], [7.075, 6.565, 24.079], [7.363, 8.618, 19.857], [7.051, 3.518, 21.173], [5.323, 1.417, 23.525], [5.414, 1.47, 19.723], [5.22, 9.468, 19.008], [3.592, 8.665, 20.672], [2.169, 10.26, 14.265], [1.742, 1.308, 19.931], [3.566, 0.082, 23.358], [7.067, 0.081, 23.369], [5.322, 7.818, 23.944], [8.831, 5.814, 18.648], [3.651, 3.444, 21.38], [5.084, 5.712, 14.44], [3.541, 6.109, 20.445], [3.577, 9.004, 24.661], [9.068, 0.393, 18.784], [8.825, 1.414, 23.541], [6.932, 0.105, 19.229], [0.336, 9.595, 14.885], [0.238, -0.065, 19.684], [3.585, 5.376, 22.341], [0.879, 8.898, 16.582], [1.824, 1.418, 23.523], [5.223, 4.153, 18.984], [1.814, 6.911, 22.144], [7.258, 4.341, 19.068], [2.022, 3.946, 19.377], [7.253, 0.922, 21.44], [3.65, 0.964, 21.56], [1.935, 2.494, 21.643], [5.335, 4.39, 22.838], [4.625, 6.915, 18.309], [0.064, 0.08, 23.368], [5.316, 6.91, 22.138], [3.575, 6.563, 24.082], [7.18, 3.509, 17.304], [0.07, 9.0, 24.669], [1.775, 6.499, 18.432], [3.5, 5.098, 18.584], [7.064, 9.002, 24.67], [-0.106, 3.986, 17.279], [1.834, 4.388, 22.84], [0.075, 6.559, 24.088], [7.374, 7.655, 13.486], [7.09, 5.374, 22.341], [0.112, 3.416, 21.306], [7.348, 10.063, 11.94], [2.888, 5.824, 12.906], [5.324, 9.482, 22.809], [3.555, 0.127, 19.638], [-0.111, 8.515, 20.231], [0.086, 4.295, 19.166], [8.782, 7.233, 20.115], [5.336, 2.414, 21.667], [1.821, 7.813, 23.95], [3.578, 0.667, 17.728], [2.696, 6.96, 15.766], [-0.225, 0.809, 21.472], [8.828, 6.906, 22.143], [8.818, 9.477, 22.824], [1.877, 7.582, 20.135], [4.444, 9.213, 13.325], [6.83, 0.662, 17.318], [6.964, 6.055, 20.386], [10.2, 7.732, 14.512], [1.938, 9.383, 19.049], [2.086, 8.293, 11.088], [6.822, 6.431, 15.989], [8.877, 3.101, 19.522], [3.645, 8.874, 16.811], [5.034, 2.275, 17.017], [5.716, 8.559, 15.972], [0.374, 6.566, 16.504], [6.803, 10.064, 14.872], [8.924, 2.095, 16.788], [9.706, 3.18, 14.295], [9.742, 5.518, 13.119], [5.162, 7.081, 12.665], [9.276, 0.142, 15.379]]}, "run_times": ["melt and quench of 2 cells with the learned potential PET-MAD, 64 runs (162 atoms): 4,202 to 8,250 s each on 4 vCPUs (AMD EPYC).", "r²SCAN relaxation, 127 runs (162 atoms): 141 to 1,299 s each on 16 vCPUs (AMD EPYC, Intel Xeon).", "HSE06 single point, 4 runs (162 atoms): 503 to 770 s each on 16 vCPUs (AMD EPYC, Intel Xeon)."]}